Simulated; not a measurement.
{"formula": "Ta2Nb3Mo", "space_group": "Cmmm", "property": "Bader charges", "method": {"name": "r²SCAN, with Bader's analysis of the density", "program": "our DFT code", "known_error": "In our tests on over 100 crystals, our DFT code's and VASP's mean charges of an element differed by 0.01 e in the median, and by about 0.3 e at most, in perchlorates, where our DFT code's match a calculation with all the electrons."}, "notes": ["Sites are numbered by element in the order of the structure's list, and are given only where an element's atoms differ by 0.05 e or more.", "A Bader charge is not an oxidation state: in a salt it's usually smaller, and in an alloy it also counts how the atoms share the space.", "Our own script averages the atoms' charges, and gives any maximum of the density on a bond between two like atoms of a non-metal or metalloid to those atoms.", "Electrons between the atoms, as in an electride, count as an atom's unless the density has a maximum there.", "The values leave out spin–orbit coupling."], "structure": {"cell": {"a": 4.627, "b": 13.852, "c": 6.582}, "sites": [["Ta", "2a", 0, 0, 0], ["Ta", "2d", 0, 0, 0.5], ["Ta", "4i", 0, 0.3336, 0], ["Nb", "4l", 0, 0.5, 0.2551], ["Nb", "8n", 0, 0.1695, 0.2578], ["Mo", "4j", 0, 0.3344, 0.5]], "relaxed_in": "r²SCAN", "starting_structure": "a calculated one from the Alexandria database"}, "values": {"mean_charges_e": {"Ta": -0.08, "Nb": 0.26, "Mo": -0.61}, "charges_of_unlike_sites_e": {"Nb1": 0.21, "Nb2": 0.28}, "mean_basin_volumes_Å3": {"Ta": 18.6, "Nb": 16.5, "Mo": 18.8}}, "ground_state": {"method": "r²SCAN", "program": "our DFT code", "energy_above_hull_meV_per_atom": 42, "magnetic_order": "none"}, "run_times": {"this_property": ["Our DFT code, r²SCAN single point with Bader charges (12 atoms, 432 k-points): 19 s on 16 vCPUs (AMD EPYC)."]}}